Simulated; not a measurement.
{"formula": "SrS4O13", "space_group": "C2/c", "property": "refractive index and optical absorption", "method": {"name": "r²SCAN by independent particles, moved to HSE06's gap, without excitons, local fields, phonons or spin–orbit coupling", "program": "dft", "known_error": "In our tests on 54 crystals with direct gaps over 1.2 eV, it missed the refractive index measured below the gap by 3% on average, while Abbe numbers were about a quarter too high, and absorption near the edge was often only half the measured."}, "notes": ["The onsets share the error of HSE06's gap. In our tests on 19 crystals other than halides to which it gave over 6 eV, HSE06 missed the measured gap, mostly an edge of absorption, by 0.65 eV on average, and was usually too narrow.", "The remaining notes are on the crystal's structure and ground state.", "The gap in r²SCAN is typically 20 to 30% too narrow, by our tests."], "values": {"refractive_index_at_long_wavelengths": 1.61, "electronic_permittivity": 2.6, "refractive_index_at_589_nm": 1.63, "refractive_index_at_589_nm_by_polarisation": {"at 25° from c": 1.62, "along b": 1.63, "at 17° from a": 1.63}, "birefringence_at_long_wavelengths": 0.015, "birefringence_at_589_nm": 0.016, "abbe_number": 71, "onset_of_direct_absorption_at_1_per_μm_eV": 7.81, "onset_above_band_gap_eV": 0.75, "onset_of_direct_absorption_at_10_per_μm_eV": 8.38, "direct_absorption_at_589_nm_per_μm": 0, "efficiency_of_an_ideal_solar_cell_0.5_μm_thick_by_direct_absorption_percent": 0.0}, "structure": {"cell": {"a": 9.079, "b": 11.556, "c": 9.392, "beta": 98.34}, "sites": [["Sr", "4e", 0, 0.1926, 0.25], ["S", "8f", 0.1006, 0.3307, 0.8845], ["S", "8f", 0.2389, 0.0534, 0.5778], ["O", "4e", 0, 0.6045, 0.25], ["O", "8f", 0.006, 0.2611, 0.9577], ["O", "8f", 0.1254, 0.0072, 0.1388], ["O", "8f", 0.1456, 0.4373, 0.9756], ["O", "8f", 0.1537, 0.3837, 0.3256], ["O", "8f", 0.1987, 0.1017, 0.4371], ["O", "8f", 0.2223, 0.2775, 0.8298]], "relaxed_in": "r²SCAN", "starting_structure": "a guess, made by putting other elements into another crystal's structure, and relaxing or resizing it with learned potentials"}, "ground_state": {"method": "r²SCAN", "program": "dft", "energy_above_hull_meV_per_atom": 0, "magnetic_order": "none"}, "notes_on_the_results": {"notes": ["Every transition is moved up by 1.32 eV, which makes the least direct gap 7.05 eV, as in HSE06. That is also its band gap.", "The transition across r²SCAN's least direct gap, at Γ, is forbidden or nearly so: its Kane energy 2|p|²/m is under 0.01 eV. The first transition at that point whose mean Kane energy is 1 eV or more lies 1.60 eV higher.", "Direct absorption that is under 1 per μm, but can still matter in a thick piece, begins at the least direct gap of 7.05 eV.", "Some polarisation reaches 1 per μm at 7.66 eV, and at 8.12 eV all of them do, a spread of 0.46 eV. The first polarisation lies perpendicular to the ab plane and the last at 13° from c, 22° apart. In between, the strongest absorption falls back to 1.2 per μm, at 8.01 eV.", "Up to 14 eV, the mean ε₂, smoothed by 0.1 eV, has peaks of 3.5 at 11.1 eV and 2.4 at 13.3 eV."]}, "run_times": {"this_property": ["HSE06 single point with band energies (36 atoms, 12 k-points, bands at 4 k-points): 24 s on 16 vCPUs (AMD EPYC).", "r²SCAN single point with independent-particle optics (36 atoms, 32 k-points, 16-point k-mesh for the optics, 235 bands, k·p interpolation between the k-points): 39 s on 16 vCPUs (AMD EPYC).", "r²SCAN single point with independent-particle optics (36 atoms, 32 k-points, 1 k-point for the optics, 83 empty bands): 14 s on 16 vCPUs (AMD EPYC).", "Together these used 21 vCPU-minutes."]}}